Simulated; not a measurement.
{"material": "amorphous SiO₂/largely crystalline HfO₂ with an oxide layer of Gd", "family": "dipole layers between amorphous silica and largely crystalline hafnia", "design": {"dopant": "Gd", "codopant": null, "share": 50}, "added_cations_1e14_per_cm2": {"Gd": 7.26}, "method": "Learned potentials made this structure. NEP89 quenched the two films, and PET-MAD relaxed them, and then, with every mass set to 25 u, melted the middle of the stack at 5000 K, held it at 3200 K for 4.5 ps, cooled it to 1400 K in 9 ps and then to 100 K, and relaxed it. r²SCAN in VASP at 420 eV (PAW, Γ point, dipole correction) then relaxed it for up to 12 steps, towards 0.12 eV/Å. Atoms tagged 0 stayed where the potentials put them, and those tagged 2 moved as one body. A threshold shift is the vacuum step of a blank, which is the same stack with a layer of HfO₂, less this stack's. The learned potential is poor for open 4f shells, so it melted Y in place of Gd, and only the DFT relaxation tells the two apart. There Gd is trivalent, with its 4f electrons held in the core, so their levels are left out of the gap. Our DFT code has no PAW file of Eu, Gd or Yb with 4f in the core, so VASP calculated these cells. The undoped ones are our DFT code's.", "check_against_measurements": "This method missed its check: for six elements, differences between mean shifts were 0.32 V off, where 0.25 was allowed and predicting no change gives 0.44. That supports a large change's direction, and not its size. The other quantities are unchecked. Measured with Gd alone, in other stacks: about −0.35 V from a cap of unknown dose, though +0.11 V without the gate's silicon overlayer (Caraveo-Frescas et al., Applied Physics Letters, 2012).", "limits": "There is no silicon channel, gate metal or fixed charge, and the layer was put at the interface by hand. The potentials have no explicit long-range electrostatics. PET-MAD's energies favour large dipoles more than r²SCAN's do, so it probably exaggerates differences between layers. The slab's free faces can set its gap. The melt's height is fixed by an assumed volume for each oxide, which the added thickness mostly repeats.", "note": "This is one small glass. Its step scatters from glass to glass by 0.6 to 1.2 V, depending on the layer, so only the mean of many is a prediction. A state's shares are of its weight inside VASP's PAW spheres, and another division would give other shares.", "zero_of_the_shifts": "The blank only adds HfO₂ to HfO₂, which should shift nothing, yet its vacuum step lies 0.26 ± 0.05 V from that of the stack with no layer, for an unknown cause. So the zero of these shifts is unsure by about that much, and those from the blank were mostly more negative than the measured ones.", "threshold_shift_of_all_cells_V": {"mean": -0.396, "standard_error": 0.07, "cells": 127, "mean_from_the_stack_with_no_layer": -0.132}, "r2SCAN": {"vacuum_step_hafnia_less_silica_eV": 0.344, "slab_gap_eV": 3.223, "highest_filled_state_shares": {"O": 0.89, "Si": 0.0, "Hf": 0.09, "Gd": 0.02}, "lowest_empty_state_shares": {"O": 0.13, "Si": 0.04, "Hf": 0.01, "Gd": 0.81}, "threshold_shift_V": -1.118, "largest_force_left_eV_per_angstrom": 0.293, "dopants": {"Gd": {"effective_coordination_number": 4.92, "oxygen_bond_angstrom": 2.259, "share_of_its_oxygens_on_Si": 0.43, "share_of_its_oxygens_on_Hf": 0.67}}, "Si_O_Si_bridges": 42, "oxygens_on_one_Si": 12, "O_O_bonds": 0}, "structure_from_the_learned_potentials": {"cell_angstrom": [10.5, 10.5, 29.0], "elements": "O O O O O O Si O O O O Si O Si O O O O O O Si Si O O O Si O O Si Si O O Si O O O Si Si O O O Si O Si O Si O O O O O Si Si Si O O Si Si O Si O Si O Si O O O Si O O O Si O O O Hf O O O Hf Hf Hf O O O Hf Hf O O O O O O O O O O O Hf O O Hf O Hf O Hf O O Hf Hf O O Hf O O Hf Hf Hf O O O O O Hf Hf Hf O O O O O O Hf O O O Hf Hf O O Hf Hf O O Gd O Gd O Gd Gd O O O O O Gd Gd O O O Gd O O Gd", "tags": "10001101011011010100010001101011110100110100101110011000110110110010001012112222121121221212222111111221211221212112211222212111121221121112221211111111111111111111", "positions_angstrom": [[2.134, 4.828, 12.445], [0.661, 9.747, 8.07], [6.392, 0.08, 5.805], [7.056, 6.276, 7.695], [2.716, 2.866, 15.784], [6.712, 4.353, 9.681], [3.548, 4.322, 8.316], [2.309, 1.52, 12.904], [1.014, 5.761, 5.447], [0.814, 9.932, 13.231], [3.146, 9.732, 12.102], [2.032, 4.522, 5.746], [5.552, 7.074, 9.513], [6.148, 8.6, 9.567], [0.21, 8.219, 5.952], [8.627, 2.114, 9.354], [8.786, 9.761, 6.794], [3.572, 5.378, 9.517], [6.623, 9.384, 8.219], [3.448, 2.837, 8.964], [7.683, 5.137, 8.625], [3.596, 8.768, 10.911], [4.848, 4.446, 7.347], [6.923, 8.059, 5.869], [3.56, 4.6, 5.094], [10.18, 6.53, 9.418], [5.178, 5.215, 11.565], [0.083, 6.417, 7.858], [1.719, 9.89, 9.277], [8.781, 2.547, 7.819], [7.412, 8.466, 10.577], [3.851, 7.282, 11.46], [1.837, 0.188, 12.15], [10.385, 2.344, 11.396], [0.452, 0.403, 5.691], [10.064, 5.421, 12.894], [10.4, 6.648, 6.248], [6.131, 1.59, 6.372], [0.699, 5.874, 10.471], [7.544, 4.588, 12.39], [1.228, 3.154, 5.297], [0.947, 5.828, 12.106], [7.602, 1.926, 6.931], [0.953, 1.858, 6.258], [9.956, 8.11, 9.772], [5.069, 4.354, 5.74], [8.729, 5.855, 9.643], [4.962, 9.41, 10.296], [5.633, 2.765, 11.566], [2.431, 1.623, 6.867], [10.278, 2.245, 7.312], [2.314, 4.212, 16.561], [9.131, 1.561, 10.793], [3.51, 1.493, 8.06], [5.62, 2.829, 5.42], [5.017, 1.381, 7.526], [8.951, 8.909, 10.738], [6.429, 4.163, 11.292], [8.871, 6.285, 5.762], [4.546, 6.23, 10.471], [1.224, 0.156, 10.638], [7.275, 6.494, 6.103], [9.284, 8.413, 12.277], [0.198, 8.414, 13.209], [2.263, 4.556, 7.358], [8.531, 4.134, 7.687], [9.158, 10.454, 10.549], [10.399, 9.663, 6.624], [6.222, 5.468, 5.348], [3.064, 0.186, 8.869], [1.237, 7.407, 12.519], [7.186, 9.444, 6.684], [2.063, 9.437, 18.139], [3.956, 10.283, 23.894], [7.394, 9.164, 19.989], [9.106, 8.182, 19.814], [9.192, 2.636, 21.892], [7.452, 7.843, 23.848], [7.458, 10.286, 23.897], [5.703, 3.884, 23.476], [5.712, 2.419, 19.756], [7.455, 1.225, 22.371], [9.379, 9.435, 18.252], [0.475, 9.389, 20.151], [3.954, 2.59, 23.843], [0.453, 0.144, 18.527], [3.958, 6.47, 22.37], [9.205, 0.106, 22.083], [5.892, 0.035, 13.679], [3.953, 5.033, 23.902], [2.367, 6.808, 18.284], [2.198, 2.63, 21.891], [0.458, 5.03, 23.906], [9.2, 7.884, 21.891], [5.707, 0.107, 22.079], [2.003, 4.084, 18.261], [8.963, 6.916, 17.895], [3.984, 9.238, 19.824], [2.388, 2.624, 19.688], [7.57, 6.638, 20.221], [5.51, 9.213, 17.78], [5.708, 9.135, 23.469], [5.701, 2.633, 21.888], [6.48, 1.778, 13.293], [7.453, 5.035, 23.906], [8.976, 2.688, 19.738], [5.718, 6.495, 18.381], [0.448, 2.588, 23.847], [9.202, 3.885, 23.481], [5.756, 8.183, 19.669], [5.707, 5.354, 22.086], [3.778, 10.442, 16.039], [7.455, 6.473, 22.376], [3.927, 6.745, 20.316], [6.894, 4.42, 16.885], [2.209, 9.132, 23.469], [0.459, 6.467, 22.374], [9.075, 1.41, 16.037], [4.157, 3.865, 19.638], [2.214, 7.879, 21.884], [7.448, 2.592, 23.849], [3.962, 7.841, 23.842], [9.207, 5.358, 22.094], [2.176, 8.179, 19.793], [3.955, 1.221, 22.369], [3.934, 5.618, 18.65], [0.422, 6.791, 20.165], [0.127, 0.02, 16.306], [0.441, 1.762, 20.12], [0.464, 7.838, 23.841], [3.916, 1.361, 20.21], [2.207, 5.352, 22.084], [9.206, 9.136, 23.474], [9.417, 4.412, 18.868], [10.47, 2.164, 14.799], [0.456, 10.279, 23.9], [7.555, 5.423, 18.444], [3.916, 10.474, 18.088], [7.786, 2.42, 14.702], [2.203, 0.104, 22.08], [0.454, 1.22, 22.374], [2.204, 3.884, 23.476], [2.201, 1.403, 18.139], [5.708, 7.882, 21.884], [8.997, 8.589, 16.32], [4.989, 2.916, 14.102], [8.219, 6.657, 13.451], [7.121, 3.836, 19.636], [3.583, 3.312, 12.532], [0.41, 5.771, 18.126], [7.257, 7.678, 15.007], [10.054, 7.841, 14.544], [7.818, 10.37, 15.897], [7.439, 1.422, 20.248], [9.382, 1.75, 17.986], [5.275, 3.232, 16.23], [5.84, 9.44, 15.542], [5.241, 1.729, 17.9], [1.072, 5.087, 16.118], [3.832, 4.899, 16.678], [9.519, 3.235, 13.176], [2.412, 8.519, 9.796], [8.056, 1.784, 11.995], [1.892, 0.952, 15.291]]}, "structure_after_r2SCAN": {"cell_angstrom": [10.5, 10.5, 29.0], "elements": "O O O O O O Si O O O O Si O Si O O O O O O Si Si O O O Si O O Si Si O O Si O O O Si Si O O O Si O Si O Si O O O O O Si Si Si O O Si Si O Si O Si O Si O O O Si O O O Si O O O Hf O O O Hf Hf Hf O O O Hf Hf O O O O O O O O O O O Hf O O Hf O Hf O Hf O O Hf Hf O O Hf O O Hf Hf Hf O O O O O Hf Hf Hf O O O O O O Hf O O O Hf Hf O O Hf Hf O O Gd O Gd O Gd Gd O O O O O Gd Gd O O O Gd O O Gd", "tags": "10001101011011010100010001101011110100110100101110011000110110110010001012112222121121221212222111111221211221212112211222212111121221121112221211111111111111111111", "positions_angstrom": [[2.099, 4.887, 12.45], [0.661, 9.747, 8.07], [6.392, 0.08, 5.805], [7.056, 6.276, 7.695], [2.676, 3.013, 15.447], [6.678, 4.352, 9.64], [3.548, 4.322, 8.316], [2.207, 1.498, 12.913], [1.014, 5.761, 5.447], [0.72, 9.926, 13.22], [3.084, 9.722, 12.113], [2.032, 4.522, 5.746], [5.483, 7.102, 9.467], [6.114, 8.609, 9.561], [0.21, 8.219, 5.952], [8.598, 2.123, 9.34], [8.786, 9.761, 6.794], [3.544, 5.39, 9.502], [6.623, 9.384, 8.219], [3.448, 2.837, 8.964], [7.683, 5.137, 8.625], [3.583, 8.784, 10.926], [4.848, 4.446, 7.347], [6.923, 8.059, 5.869], [3.56, 4.6, 5.094], [10.176, 6.524, 9.414], [5.176, 5.248, 11.534], [0.083, 6.417, 7.858], [1.718, 9.884, 9.277], [8.781, 2.547, 7.819], [7.382, 8.419, 10.555], [3.854, 7.3, 11.474], [1.764, 0.166, 12.16], [10.355, 2.294, 11.357], [0.452, 0.403, 5.691], [10.001, 5.459, 12.798], [10.4, 6.648, 6.248], [6.131, 1.59, 6.372], [0.72, 5.887, 10.441], [7.499, 4.526, 12.317], [1.228, 3.154, 5.297], [0.912, 5.865, 12.084], [7.602, 1.926, 6.931], [0.953, 1.858, 6.258], [9.924, 8.099, 9.742], [5.069, 4.354, 5.74], [8.729, 5.838, 9.647], [4.951, 9.437, 10.312], [5.539, 2.753, 11.508], [2.431, 1.623, 6.867], [10.278, 2.245, 7.312], [2.288, 4.306, 16.326], [9.091, 1.528, 10.761], [3.51, 1.493, 8.06], [5.62, 2.829, 5.42], [5.017, 1.381, 7.526], [8.915, 8.895, 10.704], [6.356, 4.134, 11.242], [8.871, 6.285, 5.762], [4.512, 6.246, 10.458], [1.188, 0.125, 10.63], [7.275, 6.494, 6.103], [9.231, 8.422, 12.241], [0.121, 8.404, 13.198], [2.263, 4.556, 7.358], [8.531, 4.134, 7.687], [9.107, 10.434, 10.453], [10.399, 9.663, 6.624], [6.222, 5.468, 5.348], [3.064, 0.186, 8.869], [1.191, 7.441, 12.492], [7.186, 9.444, 6.684], [1.899, 9.519, 18.033], [3.779, 10.334, 23.719], [7.207, 9.186, 19.865], [8.933, 8.241, 19.677], [9.016, 2.688, 21.717], [7.276, 7.894, 23.673], [7.281, 10.337, 23.722], [5.527, 3.935, 23.301], [5.53, 2.458, 19.612], [7.278, 1.277, 22.196], [9.16, 9.563, 18.173], [0.309, 9.436, 20.014], [3.777, 2.642, 23.668], [0.272, 0.193, 18.424], [3.782, 6.522, 22.196], [9.029, 0.158, 21.908], [5.73, 0.061, 13.544], [3.776, 5.085, 23.727], [2.244, 6.864, 18.128], [2.022, 2.681, 21.716], [0.282, 5.081, 23.731], [9.024, 7.935, 21.716], [5.531, 0.159, 21.904], [1.903, 4.127, 18.016], [8.818, 7.021, 17.782], [3.819, 9.266, 19.696], [2.222, 2.665, 19.472], [7.399, 6.677, 20.063], [5.35, 9.249, 17.689], [5.531, 9.187, 23.294], [5.524, 2.685, 21.713], [6.425, 1.766, 13.198], [7.277, 5.086, 23.731], [8.797, 2.772, 19.585], [5.564, 6.486, 18.242], [0.272, 2.639, 23.672], [9.026, 3.936, 23.306], [5.587, 8.196, 19.532], [5.53, 5.406, 21.912], [3.641, 10.455, 15.97], [7.278, 6.525, 22.201], [3.766, 6.785, 20.158], [7.028, 4.665, 16.556], [2.032, 9.184, 23.294], [0.282, 6.519, 22.199], [8.924, 1.443, 15.946], [3.965, 3.894, 19.51], [2.038, 7.931, 21.709], [7.271, 2.643, 23.674], [3.786, 7.892, 23.667], [9.03, 5.409, 21.919], [2.007, 8.221, 19.643], [3.778, 1.273, 22.194], [3.771, 5.647, 18.523], [0.277, 6.845, 19.984], [-0.082, 0.034, 16.214], [0.287, 1.815, 19.939], [0.287, 7.89, 23.666], [3.711, 1.386, 19.998], [2.03, 5.403, 21.909], [9.029, 9.188, 23.299], [9.282, 4.52, 18.805], [10.353, 2.238, 14.809], [0.28, 10.33, 23.725], [7.44, 5.528, 18.272], [3.778, 10.51, 18.005], [7.69, 2.454, 14.612], [2.027, 0.155, 21.905], [0.278, 1.271, 22.198], [2.028, 3.935, 23.302], [2.012, 1.48, 17.879], [5.531, 7.934, 21.709], [8.822, 8.681, 16.206], [5.032, 2.954, 14.053], [8.087, 6.631, 13.382], [6.904, 3.832, 19.243], [3.461, 3.287, 12.645], [0.268, 5.848, 17.867], [7.122, 7.747, 14.868], [9.959, 7.809, 14.509], [7.601, 10.451, 15.784], [7.266, 1.509, 20.101], [9.213, 1.844, 17.862], [5.388, 3.376, 16.134], [5.635, 9.428, 15.414], [5.092, 1.783, 17.758], [1.07, 5.21, 15.865], [3.808, 4.964, 16.541], [9.479, 3.261, 13.127], [2.424, 8.516, 9.782], [8.007, 1.741, 11.939], [1.778, 1.017, 15.328]]}, "run_times": ["melt and quench of 2 cells with the learned potential PET-MAD, 64 runs (164 atoms): 2,354 to 4,982 s each on 4 vCPUs (AMD EPYC, Intel Xeon).", "r²SCAN relaxation in VASP, 128 runs (164 atoms): 1,077 to 14,718 s each on 16 vCPUs (AMD EPYC, Intel Xeon).", "HSE06 single point in VASP, 4 runs (164 atoms): 1,086 to 1,858 s each on 16 vCPUs (AMD EPYC)."]}